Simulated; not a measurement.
{"material": "amorphous Ge₂₂In₉Te₆₉", "family": "selector and phase-change alloys", "design": {"base": "Te", "second": "Ge", "second_percent": 22, "third": "In", "third_percent": 9, "fourth": null, "fourth_percent": 0}, "nominal_atomic_percent": {"Ge": 22.0, "In": 9.0, "Te": 69.0}, "method": "One cell of this glass, which learned potentials quenched from the melt and DFT then relaxed. One cell's values scatter about the glass's. The melts were cooled under a load, which was chosen to bring six trial glasses near their measured densities. So fast a quench leaves more disorder than a real glass has, and the composition may really crystallise or unmix. VASP then calculated the cells in r²SCAN+rVV10 at one k-point, without spin. A cell counts as relaxed if no force is over 0.15 eV/Å. A learned potential proposes how the ions follow a strain or a field, and directions in which it slides are pinned. That can leave one cell's modulus a fifth too high. The moduli are Voigt's averages, an upper bound. Neighbours are counted within 0.4 Å of the sum of their covalent radii but not across four-membered rings, and their means are over the atoms. The mean bond length averages each kind of bond's median. The formation energy is from the elements' crystals and molecules, whose runs had their own cutoff and k-meshes, with no correction. The electrons' responses are plain r²SCAN's. The spectrum is of independent electrons on a finer mesh, with the empty bands raised by HSE06's shift. Tauc's line is fitted where α is 100,000 to 400,000 per cm. The index is at 1550 nm, from that spectrum alone. The index leaves out the defects' absorption, below the Tauc gap or under 0.25 eV in r²SCAN. A nearly gapless cell's index can be a fifth from the others'.", "check_against_measurements": {"summary": "Against measurements on chalcogenide films and glasses, this method's mean error, and its root-mean-square error in a change, were: density 3% low and 4% (32 cases, and 1 with no value); Young's modulus 14% low and 20% (32 cases); index 7% high and 11% (18 cases); dielectric constant κ 4% high and 24% (8 cases, and 2 with no value); Tauc gap 22% low and 29% (27 cases). Over amorphous materials of all sorts, they were 1% high and 2% for 50 bond lengths, and 1% high and 13% for 53 coordination numbers. Between like materials the Tauc gap did no better than predicting no change. There were too few cases to judge dielectric constant κ. No formation energy or thermal conductivity was compared.", "properties": {"density": {"bar": "met", "least_change_taken_as_resolved": "10%"}, "Young's modulus": {"bar": "missed, with an error in a change of 20%, against a bar of 13% and 44% for predicting no change", "least_change_taken_as_resolved": "22%"}, "refractive index": {"bar": "missed, with an error in a change of 11%, against a bar of 3.5% and 22% for predicting no change", "least_change_taken_as_resolved": "13%"}, "mean bond length": {"bar": "missed, with an error in a change of 2.7% among films, against a bar of 2% and 22% for predicting no change", "least_change_taken_as_resolved": "4%"}, "mean coordination number": {"bar": "missed, with an error in a change of 13% (15% among films), against a bar of 10% and 69% for predicting no change", "least_change_taken_as_resolved": "17%"}}, "failed": {"Tauc gap, between like materials": "an error in a change of 29%, against a bar of 9% and 24% for predicting no change"}}, "atoms_in_the_cell": {"Ge": 22, "In": 8, "Te": 68}, "density_g_per_cm3": 5.612, "youngs_modulus_gpa": 23.615, "mean_coordination": 2.816, "mean_bond_length_angstrom": 2.762, "formation_energy_ev_per_atom": -0.023, "static_dielectric_constant": 29.376, "refractive_index": 4.545, "tauc_gap_ev": 0.647, "bulk_modulus_gpa": 18.651, "shear_modulus_gpa": 9.16, "electronic_dielectric_constant": 17.274, "hse06_gap_between_levels_at_gamma_ev": 0.819, "failures": [], "structure_from_the_learned_potential": {"cubic_cell_side_angstrom": 14.815, "positions_angstrom": {"Ge": [[6.837, 7.581, 0.652], [11.563, 9.551, 3.215], [5.197, 4.034, 1.25], [6.203, 2.138, 12.195], [1.893, 1.595, 5.47], [3.081, 7.251, 1.465], [12.778, 14.157, 11.836], [12.605, 10.739, 9.335], [7.925, 14.514, 4.153], [11.244, 5.793, 11.981], [14.062, 4.488, 12.988], [4.925, 11.462, 8.333], [4.104, 10.75, 1.665], [14.119, 0.321, 13.897], [0.277, 14.779, 8.518], [12.184, 8.276, 6.353], [7.887, 6.198, 11.944], [1.274, 2.321, 1.808], [3.564, 2.404, 9.175], [9.081, 12.114, 0.5], [10.112, 2.398, 12.103], [10.348, 4.33, 5.731]], "In": [[5.046, 8.89, 11.483], [0.359, 9.703, 1.274], [1.115, 13.464, 2.312], [8.377, 13.675, 12.494], [1.341, 9.443, 9.952], [8.089, 10.694, 4.382], [8.994, 10.288, 7.673], [3.995, 7.107, 8.286]], "Te": [[5.67, 12.818, 13.235], [0.457, 13.538, 10.756], [7.368, 8.471, 6.07], [12.639, 1.791, 10.712], [11.399, 11.325, 14.017], [3.659, 5.214, 3.343], [13.909, 11.439, 7.202], [14.011, 1.51, 5.039], [4.53, 9.473, 6.648], [2.827, 7.189, 10.899], [7.321, 12.058, 9.069], [0.566, 8.111, 3.576], [1.229, 13.436, 14.349], [9.086, 9.801, 1.948], [2.694, 9.894, 14.457], [12.664, 14.336, 7.576], [7.261, 7.98, 9.923], [4.62, 3.458, 6.918], [2.391, 11.241, 3.555], [13.929, 10.124, 11.471], [6.895, 5.26, 3.187], [9.301, 5.215, 1.863], [11.026, 8.677, 8.878], [11.11, 12.891, 9.711], [0.812, 9.127, 7.243], [12.304, 3.922, 7.382], [5.785, 12.767, 1.355], [13.775, 7.986, 14.181], [8.445, 1.192, 0.901], [8.372, 2.891, 6.79], [13.458, 6.102, 3.19], [13.823, 6.271, 7.15], [4.025, 14.782, 10.039], [6.756, 1.813, 3.299], [0.822, 5.801, 14.619], [2.472, 3.201, 14.486], [4.806, 6.16, 14.368], [13.639, 1.679, 1.287], [5.236, 8.605, 2.678], [10.501, 0.172, 13.813], [4.382, 0.512, 13.196], [4.404, 3.831, 11.234], [9.883, 13.853, 2.501], [2.395, 5.195, 7.005], [10.016, 6.945, 5.368], [1.191, 3.984, 3.862], [9.26, 0.285, 6.367], [7.887, 0.968, 10.566], [7.617, 3.431, 13.965], [0.419, 2.25, 12.307], [9.901, 7.75, 12.953], [11.681, 4.101, 14.004], [10.87, 3.43, 3.315], [13.762, 13.683, 4.061], [10.305, 11.799, 5.673], [6.641, 9.632, 13.63], [13.609, 5.85, 10.844], [0.972, 2.519, 8.445], [9.572, 4.832, 10.273], [9.595, 11.232, 11.744], [1.658, 13.626, 6.44], [6.057, 12.625, 4.419], [3.545, 11.223, 10.572], [11.842, 7.434, 1.388], [4.31, 13.946, 7.312], [6.398, 5.74, 8.378], [12.98, 11.411, 1.844], [2.955, 0.682, 2.945]]}}, "structure_relaxed_by_dft": {"cubic_cell_side_angstrom": 14.906, "positions_angstrom": {"Ge": [[6.875, 7.636, 0.641], [11.782, 9.535, 3.24], [5.206, 4.131, 1.362], [6.269, 2.178, 12.267], [2.016, 1.585, 5.513], [3.118, 7.327, 1.511], [12.891, 14.131, 11.907], [12.673, 10.835, 9.309], [7.95, 14.56, 4.189], [11.142, 5.769, 12.141], [14.126, 4.523, 13.074], [5.003, 11.578, 8.375], [4.136, 10.839, 1.583], [14.17, 0.333, 14.046], [0.321, 14.834, 8.498], [12.071, 8.328, 6.496], [7.744, 6.249, 12.127], [1.358, 2.402, 1.867], [3.589, 2.445, 9.203], [9.172, 12.115, 0.499], [10.275, 2.338, 12.178], [10.168, 4.269, 5.831]], "In": [[5.096, 9.048, 11.539], [0.428, 9.745, 1.304], [1.247, 13.585, 2.297], [8.5, 13.773, 12.559], [1.359, 9.544, 10.002], [8.149, 10.684, 4.326], [9.032, 10.362, 7.719], [4.095, 7.199, 8.415]], "Te": [[5.755, 12.928, 13.302], [0.472, 13.61, 10.75], [7.467, 8.481, 6.093], [12.731, 1.738, 10.834], [11.52, 11.447, 14.112], [3.732, 5.432, 3.475], [13.965, 11.33, 7.08], [14.237, 1.593, 5.007], [4.646, 9.569, 6.746], [2.871, 7.33, 11.013], [7.381, 12.122, 9.174], [0.361, 8.148, 3.654], [1.266, 13.559, 14.42], [9.252, 9.775, 1.937], [2.704, 10.0, 14.478], [12.788, 14.48, 7.528], [7.321, 8.061, 10.027], [4.619, 3.61, 6.96], [2.389, 11.253, 3.488], [13.991, 10.194, 11.467], [6.99, 5.377, 3.133], [9.392, 5.146, 1.823], [10.985, 8.774, 9.053], [11.302, 13.079, 9.632], [0.827, 9.113, 7.3], [12.018, 4.046, 7.609], [5.846, 12.864, 1.334], [13.9, 8.097, 14.201], [8.446, 1.145, 0.893], [8.322, 2.719, 6.978], [13.639, 6.01, 2.974], [13.66, 6.236, 7.126], [4.112, 14.906, 10.012], [6.841, 1.794, 3.395], [0.844, 5.931, 14.588], [2.485, 3.222, 14.571], [4.782, 6.218, 14.509], [13.79, 1.78, 1.338], [5.278, 8.734, 2.669], [10.597, 0.186, 13.943], [4.434, 0.481, 13.143], [4.419, 3.841, 11.292], [9.923, 13.907, 2.534], [2.445, 5.35, 7.095], [10.002, 6.965, 5.354], [1.305, 4.072, 3.936], [9.258, 0.148, 6.429], [7.961, 0.977, 10.643], [7.613, 3.443, 14.145], [0.439, 2.275, 12.454], [9.804, 7.7, 13.178], [11.764, 4.007, 14.108], [10.813, 3.359, 3.433], [13.961, 13.856, 4.049], [10.316, 11.877, 5.689], [6.66, 9.719, 13.721], [13.509, 5.832, 10.939], [1.009, 2.509, 8.429], [9.411, 4.843, 10.47], [9.753, 11.337, 11.815], [1.673, 13.661, 6.41], [6.089, 12.622, 4.38], [3.581, 11.362, 10.576], [11.948, 7.446, 1.363], [4.375, 13.99, 7.272], [6.484, 5.787, 8.495], [13.118, 11.463, 1.88], [3.082, 0.729, 2.945]]}}, "run_times": ["melt and quench on a learned NEP in LAMMPS, and an anneal on PET-MAD-S 1.6, 6 runs (98 to 102 atoms): 950 to 1,117 s each on 4 vCPUs (AMD EPYC).", "r²SCAN+rVV10 relaxation in VASP, 6 runs (98 to 102 atoms): 732 to 1,749 s each on 16 vCPUs (AMD EPYC, Intel Xeon).", "r²SCAN response to a field in VASP, 4 runs (98 to 102 atoms): 2,904 to 11,103 s each on 16 vCPUs (AMD EPYC).", "r²SCAN+rVV10 force constants in VASP, 3 runs (98 to 102 atoms): 479 to 725 s each on 16 vCPUs (AMD EPYC, Intel Xeon).", "r²SCAN+rVV10 elastic constants in VASP, 6 runs (98 to 102 atoms): 1,163 to 2,009 s each on 16 vCPUs (AMD EPYC, Intel Xeon).", "HSE06 levels in VASP, 4 runs (98 to 102 atoms): 247 to 376 s each on 16 vCPUs (AMD EPYC).", "r²SCAN optical spectrum in VASP, 4 runs (98 to 102 atoms): 453 to 847 s each on 16 vCPUs (AMD EPYC)."]}